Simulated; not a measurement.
{"formula": "Na3EuI6", "space_group": "C2", "property": "relaxed structure and formation energy", "method": {"name": "r²SCAN+rVV10", "program": "dft"}, "notes": ["A learned potential took the relaxation's first steps, and DFT finished it. No distortion of lower symmetry was looked for, except any that an order of spins or orbitals brings, so the crystal may be unstable against one.", "The values with spin–orbit coupling rest on a further run, with no atom moved and the spins started along c. All the others leave it out.", "The hull is built from a list of measured and predicted phases of these elements, in the same method. Most of those were relaxed by a learned potential and then loosely by DFT, which in a few left the potential's cell as it was.", "A label such as Na1 counts that element's sites, in the structure's order.", "The formation energy is relative to bcc Na, distorted bcc Eu (antiferromagnetic in r²SCAN+rVV10) and solid I₂.", "Our list of phases has no other structure of this formula, so none was compared.", "r²SCAN can make the volume of a compound of divalent Eu 5% too small.", "Its gap is called direct or indirect in the zone of the magnetic cell, which is twice as large as the crystal's primitive cell and folds its bands. r²SCAN puts europium's filled 4f states too high, so the real gap may be much wider than r²SCAN's.", "r²SCAN+rVV10 can choose the wrong magnetic order, or give one to a crystal that really has none."], "structure": {"cell": {"a": 7.886, "b": 13.632, "c": 7.529, "beta": 110.51}, "sites": [["Na", "2a", 0, 0, 0], ["Na", "2a", 0, 0.3352, 0], ["Na", "2b", 0, 0.8356, 0.5], ["Eu", "2a", 0, 0.6657, 0], ["I", "4c", 0.2472, 0.8303, 0.2494], ["I", "4c", 0.2453, 0.6675, 0.7529], ["I", "4c", 0.2483, 0.5036, 0.2516]], "relaxed_in": "r²SCAN+rVV10", "before_relaxation": {"source": "a guess, made by putting other elements into another crystal's structure, and relaxing or resizing it with learned potentials", "space_group": "C2", "cell": {"a": 8.032, "b": 13.775, "c": 7.978, "beta": 109.94}, "sites": [["Na", "2a", 0, 0, 0], ["Na", "2a", 0, 0.3354, 0], ["Na", "2b", 0, 0.8368, 0.5], ["Eu", "2a", 0, 0.6654, 0], ["I", "4c", 0.2337, 0.8287, 0.2428], ["I", "4c", 0.2399, 0.6713, 0.7633], ["I", "4c", 0.2445, 0.5021, 0.2364]]}}, "values": {"formation_energy_eV_per_atom": -1.42, "energy_above_hull_meV_per_atom": 45, "cohesive_energy_eV_per_atom": 2.87, "band_gap_eV": 0.1, "gap_is_direct": false, "least_direct_gap_eV": 0.12, "density_g_per_cm3": 4.3, "volume_Å3_per_atom": 37.91, "magnetic_order": "antiferromagnetic", "kind_of_order_is_decided_in_this_method": true, "net_moment_μB_per_formula_unit": 0.0, "formation_energy_with_spin_orbit_eV_per_atom": -1.417, "band_gap_with_spin_orbit_eV": 0.0, "dimensions_of_bonding": 3, "is_polar": true, "nearest_neighbours_Å": {"Eu–I": 3.12, "Na–I": 3.15}, "neighbours": {"Na1, Na2 and Na3": "6 I at 3.15 to 3.19 Å [NaI₆ octahedron, angles 86 to 93°]", "Eu": "6 I (4 at 3.12 and 2 at 3.13 Å) [EuI₆ octahedron]", "I1, I2 and I3": "1 Eu at 3.12 to 3.13 Å and 3 Na at 3.15 to 3.19 Å"}, "lowest_mixture_of_other_formulas": [{"formula": "NaI", "space_group": "Fm-3m", "share_of_atoms": 0.533, "formation_energy_eV_per_atom": -1.472, "structure_is_from": "the Materials Project"}, {"formula": "NaEu3I8", "space_group": "R-3m", "share_of_atoms": 0.4, "formation_energy_eV_per_atom": -1.699, "structure_is_by_analogy": true}, {"formula": "I2", "share_of_atoms": 0.067}], "energy_above_that_mixture_meV_per_atom": 45}, "notes_on_the_results": {"notes": ["Through their 6 I, Na1 and Na2 each share edges with 5 Na and 3 Eu, and corners with 2 Na (Na–I–Na 177 to 178°). Through its 6 I, Na3 shares edges with 4 Na and 2 Eu, and corners with 4 Na (Na–I–Na 177 to 178°) and 2 Eu. Through its 6 I, Eu shares edges with 8 Na, and corners with 2 Na.", "With spin–orbit coupling it has no gap, as the valence and conduction bands touch."], "on_the_method": {"known_error": "On compounds with a large volume per atom in our tests, it missed measured formation enthalpies by 0.06 eV per atom and volumes by 1.7% on average. Its competing phases and elements may have used any of our builds. Put on one zero, their energies agreed within 0.13 meV per atom in nine of ten, but about one magnetic run in fifty ended in another state."}}, "run_times": {"relaxation_and_ground_state": ["The learned potential PET-OMat, first guess at the structure, which DFT may not use (10 atoms): 7 s on 4 vCPUs (AMD EPYC).", "r²SCAN+rVV10 single point (10 atoms, 3×3×3 k-mesh, spin-polarised): 37 s on 4 vCPUs (Intel Xeon).", "r²SCAN+rVV10 single point, 7 runs (spin-polarised, light settings): from 16 s (10 atoms, 60 k-points) to 33 s (20 atoms, 32 k-points) on 16 vCPUs (Intel Xeon), summing to 2.7 min.", "r²SCAN+rVV10 relaxation, 4 runs (spin-polarised): from 64 s (10 atoms, 270 k-points, 2 steps) to 2.9 min (20 atoms, 135 k-points, 4 steps) on 16 vCPUs (Intel Xeon), summing to 6.8 min.", "r²SCAN+rVV10 single point with band energies, 3 runs (20 atoms, spin-polarised): from 29 s (24 k-points, bands at 9 k-points) to 3.6 min (135 k-points, bands at 47 k-points) on 16 vCPUs (Intel Xeon), summing to 7.7 min.", "r²SCAN+rVV10+SOC single point with band energies (20 atoms, 24 k-points, bands at 9 k-points): 1.9 min on 16 vCPUs (Intel Xeon).", "Together these used 5.1 vCPU-hours."]}}